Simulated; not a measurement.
{"formula": "BaInSn", "space_group": "P3m1", "property": "Bader charges", "method": {"name": "r²SCAN, with Bader's analysis of the density", "program": "our DFT code", "known_error": "In our tests on over 100 crystals, our DFT code's and VASP's mean charges of an element differed by 0.01 e in the median, and by about 0.3 e at most, in perchlorates, where our DFT code's match a calculation with all the electrons."}, "notes": ["A Bader charge is not an oxidation state: in a salt it's usually smaller, and in an alloy it also counts how the atoms share the space.", "Our own script averages the atoms' charges, and gives any maximum of the density on a bond between two like atoms of a non-metal or metalloid to those atoms.", "Electrons between the atoms, as in an electride, count as an atom's unless the density has a maximum there.", "The values leave out spin–orbit coupling."], "caution": "The crystal's structure or ground state is in some doubt; see the notes after the results.", "structure": {"cell": {"a": 4.837, "c": 5.271}, "sites": [["Ba", "1a", 0, 0, 0], ["In", "1b", "1/3", "2/3", 0.4297], ["Sn", "1c", "2/3", "1/3", 0.5637]], "relaxed_in": "r²SCAN", "starting_structure": "a calculated one from the Alexandria database"}, "values": {"mean_charges_e": {"Ba": 1.25, "In": -0.42, "Sn": -0.82}, "mean_basin_volumes_Å3": {"Ba": 31.0, "In": 35.2, "Sn": 40.7}}, "ground_state": {"method": "r²SCAN", "program": "our DFT code", "energy_above_hull_meV_per_atom": 28, "magnetic_order": "none"}, "notes_on_the_results": {"notes": ["The remaining notes are on the crystal's structure and ground state.", "The crystal lies 28 meV per atom above another structure of this formula, one from OQMD in space group P6_3/mmc."]}, "run_times": {"this_property": ["Our DFT code, r²SCAN single point with Bader charges (3 atoms, 2,250 k-points): 38 s on 4 vCPUs (Intel Xeon)."]}}